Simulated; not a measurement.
{"formula": "Sc8CoPd2", "space_group": "C2/m", "property": "magnetocrystalline anisotropy and orbital moments", "method": {"name": "r²SCAN with spin–orbit coupling, in the projected form, by second variation, summed by tetrahedra", "program": "dft", "known_error": "On 20 ferromagnetic metals in our tests, given their measured structures and orders, it had the measured easy direction for 16 and the anisotropy constant within a factor of two for 10, but another order can reverse its sign. r²SCAN has no unique form for spins that can tilt. On 60 random magnets with small cells, in the DFT code but with smearing, older PAW data and coarser k-meshes, the spin–orbit part in its multicollinear form, which we trust less, differed from the projected form's by a median of 21%, and had the other sign for 6. In the projected form, second variation came within 10% of self-consistent runs for 56 of the 58 of those that had both."}, "notes": ["The anisotropy is for 0 K, and includes the dipolar energy. We haven't tested the orbital moments against measurements.", "An element's sites are numbered as they come in the structure.", "The remaining notes are on the crystal's structure and ground state.", "r²SCAN puts the magnetic metals Cr, Fe and Co too low in energy beside many of their compounds, so one that has been made can seem unstable, most of all where that element is among its competing phases.", "r²SCAN can give a metal moments that are too large, or that the real one lacks, and can choose the wrong order."], "values": {"anisotropy_constant_MJ_per_m3": 0.032, "anisotropy_energy_meV_per_magnetic_atom": 0.045, "easy_axis": "b", "hard_axis": "[0.10 0 1]", "direction_is_clear_of_the_k_point_error": true, "orbital_moments_μB": {"spins along b": {"Sc1": -0.002, "Sc2": -0.004, "Sc3": -0.002, "Sc4": -0.003, "Co": 0.045}, "spins along [1 0 0.18]": {"Sc1": -0.004, "Sc2": -0.003, "Sc3": -0.004, "Sc4": -0.003, "Co": 0.044}}}, "structure": {"cell": {"a": 15.828, "b": 4.762, "c": 6.327, "beta": 109.19}, "sites": [["Sc", "4i", 0.0951, 0, 0.4368], ["Sc", "4i", 0.1632, 0, 0.9616], ["Sc", "4i", 0.3031, 0, 0.7045], ["Sc", "4i", 0.4717, 0, 0.2071], ["Co", "2a", 0, 0, 0], ["Pd", "4i", 0.3181, 0, 0.3042]], "relaxed_in": "r²SCAN", "starting_structure": "a calculated one from the Alexandria database"}, "ground_state": {"method": "r²SCAN", "program": "dft", "energy_above_hull_meV_per_atom": 20, "magnetic_order": "ferrimagnetic"}, "notes_on_the_results": {"notes": ["Spin–orbit coupling is added to the collinear state by second variation. In r²SCAN the spin moments within atomic spheres are Sc1 0.06, Sc2 0.10, Sc3 0.06, Sc4 0.07, Co −1.21 μB.", "The easiest direction is b. Spins along [1 0 0.18] cost 0.045 meV per magnetic atom more, and along [0.10 0 1], the hardest, 0.175. The barrier between the first two is K = 0.0322 MJ/m³, to within about 0.0075 from the k-points and how they are summed.", "In meV per magnetic atom, the energy along [1 0 0.18] less that along b is made of +0.0217 from spin–orbit coupling in second variation with smearing, +0.0203 from removing the smearing and +0.0034 from the dipolar fields between the atoms (without a sample's shape). Half the change in each element's spin–orbit energy is Sc +0.0026, Co +0.0042, Pd +0.0137. That splits what two elements cause together equally between them, and would add up to the first part if second order were exact. The shares leave out what removing the smearing adds, so they are at best a rough guide to which element causes the anisotropy.", "Orbital moments are means over a site's atoms, projected on orthogonalised (Löwdin) atomic orbitals, in second variation, and positive where parallel to the atom's spin.", "The dipolar part is summed over the spin density of the run without spin–orbit coupling. It leaves out each atom's field on itself, taking an atom to be all the points that lie nearest to it. With touching spheres as the atoms, it would be +0.004 meV per magnetic atom, in place of +0.003.", "In its projected form, r²SCAN sees the spin density only along the direction that is being tested, so a tilt of the spins away from that direction has no exchange field.", "The finest k-mesh has 1,800 points. The directions' energies are summed on it by tetrahedra, which have no smearing but converge more slowly with the k-mesh. The density, the spin and orbital moments and the elements' shares have a Gaussian smearing of 0.1 eV. The PAW data and the cutoff, of 561 eV, are the defaults of the DFT code."]}, "run_times": {"this_property": ["r²SCAN single point (11 atoms, 225 k-points, spin-polarised): 78 s on 8 vCPUs (Intel Xeon).", "NumPy and SciPy, dipolar sum over the spin density: 8 s on 8 vCPUs (Intel Xeon).", "r²SCAN single point with force-theorem magnetic anisotropy, continued from the converged state (11 atoms, 225 k-points, 1,800-point k-mesh for the non-self-consistent bands, spin-polarised): 7.4 min on 8 vCPUs (Intel Xeon).", "Together these used 71 vCPU-minutes."]}}